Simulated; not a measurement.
{"formula": "TlPuCl4", "space_group": "C2/c", "property": "magnetic ground state among collinear orders", "method": {"name": "r²SCAN+rVV10", "program": "dft", "known_error": "On compounds of Ce, Yb and the actinides in our tests, it told rightly whether a magnet has a net moment or is an antiferromagnet in 29 of 41, and gave moments to 30 of 43 that have no magnetic order."}, "notes": ["The moments are spins alone, and a site's is that within a sphere whose radius is about 0.4 of its atom's shortest bond.", "The values with spin–orbit coupling rest on a further run, with no atom moved and the spins started along c. All the others leave it out. A small change in an actinide's spin doesn't show that the coupling matters little.", "A partly filled 5f shell has several states in r²SCAN, and a calculation can end in one that is up to 0.1 eV per atom above the lowest, with another gap and another ranking of the magnetic orders.", "The moments on plutonium are the spins alone, without the orbital moment, which opposes the spin and is usually as large or larger. The real moments on plutonium, and their order, may be quite different, or they may vanish. With five 5f electrons plutonium's real moment is about 1 μB at most, and with six it is zero, so a larger spin here doesn't mean a larger real moment.", "r²SCAN puts the filled 5f levels of plutonium too high and the empty ones too low, so the real gap may be much wider than r²SCAN's, as it was by 1.5 to 2 eV in our tests of three dioxides.", "With spin–orbit coupling a gap in r²SCAN+rVV10 is usually too narrow, so it needn't be nearer the real one than the gap without."], "caution": "Some of these results are doubtful; see the notes after them.", "values": {"magnetic_order": "ferromagnetic", "kind_of_order_is_decided_in_this_method": false, "net_moment_μB_per_formula_unit": 5.0, "magnetisation_T": 0.32, "site_moments_μB": {"Pu": 4.68}, "with_spin_orbit": {"sizes_of_spin_moments_μB": {"Pu": 4.52}, "net_spin_moment_μB_per_formula_unit": 4.86}, "without_it_on_the_same_k_points": {"sizes_of_spin_moments_μB": {"Pu": 4.68}, "net_spin_moment_μB_per_formula_unit": 5.0}}, "structure": {"cell": {"a": 16.21, "b": 6.609, "c": 7.153, "beta": 108.29}, "sites": [["Tl", "4e", 0, 0.2794, 0.25], ["Pu", "4c", 0.25, 0.25, 0], ["Cl", "8f", 0.0956, 0.0954, 0.9711], ["Cl", "8f", 0.183, 0.4122, 0.6253]], "relaxed_in": "r²SCAN+rVV10", "starting_structure": "a calculated one from the Alexandria database"}, "ground_state": {"method": "r²SCAN+rVV10", "program": "dft", "energy_above_hull_meV_per_atom": 76}, "notes_on_the_results": {"notes": ["By their coarse meshes of k-points, the list's energies can be several meV off.", "The magnetic order is undecided, since the lowest states are too close to rank with confidence. The values are for one of them.", "This is the lowest state found from nine collinear starts. The list's distances and energies, per Pu, are from rougher runs with fewer k-points, on the structure relaxed from parallel spins. The list leaves out further states, from +4.6 up."]}}